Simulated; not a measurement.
{"formula": "RuRh2Zn", "space_group": "P4/mmm", "property": "Mössbauer parameters", "of": {"nucleus": "99Ru"}, "method": {"name": "r²SCAN", "program": "dft", "known_error": "In our tests its isomer shifts missed 11 measured ones by 0.06 mm/s on average, of a range of 1.9."}, "notes": ["The parameters are for atoms at rest. Velocities are for the γ ray of 89.4 keV. The coupling is eQVzz, for the excited level's tabulated quadrupole moment Q of +231 mb (Stone, IAEA, INDC(NDS)-0833, 2021).", "The isomer shift is against Ru metal, from the density at the nucleus by a straight line that is fitted to the measured shifts of 11 sites. Four of those are complex ions, which we calculated in salts of our own choice. We haven't compared this nucleus's calculated couplings with measured ones."], "values": {"sites": {"Ru": {"isomer_shift_mm_per_s": -0.03, "quadrupole_coupling_mm_per_s": -0.29, "Vzz_1e21_V_per_m2": -3.77, "asymmetry": 0, "Vzz_axis": "along c"}}}, "structure": {"cell": {"a": 2.727, "c": 7.264}, "sites": [["Ru", "1a", 0, 0, 0], ["Rh", "2h", 0.5, 0.5, 0.2501], ["Zn", "1b", 0, 0, 0.5]], "relaxed_in": "r²SCAN", "starting_structure": "a calculated one from the Alexandria database"}, "ground_state": {"method": "r²SCAN", "program": "dft", "energy_above_hull_meV_per_atom": 46, "magnetic_order": "none"}, "notes_on_the_results": {"notes": ["By Löwdin's projections, Ru's d orbitals hold 7.15 electrons, and dxy + dx²−y² − (dxz + dyz)/2 − dz² is −0.05, with z along the axis of Vzz. These counts move charge from anions to cations, so they compare only between sites with like neighbours, and to about 0.03 electron. A positive imbalance makes Vzz more positive, but uneven p orbitals, which aren't counted, often outweigh it."]}, "run_times": {"this_property": ["r²SCAN single point with electric field gradients (4 atoms, 18,502 k-points): 18 s on 16 vCPUs (AMD EPYC).", "r²SCAN single point with electric field gradients (4 atoms, 7,056 k-points): 28 s on 4 vCPUs (AMD EPYC).", "r²SCAN single point (4 atoms, 3,888 k-points): 24 s on 4 vCPUs (Intel Xeon).", "Together these used 8.3 vCPU-minutes."]}}